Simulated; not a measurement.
{"fragment": "Mo((CH3)3CNH)(NH)", "formula": "MoC4H11N2", "face": "β-Mo₂N(001)", "about": "Part of a network of reactions for the thermal atomic layer deposition of Mo2N on itself. The slab was cut from the crystal at rev-vdW-DF2's lattice (a = 4.244, c = 7.987 Å), and is 10.3 Å thick, with its lowest 67% of atoms held and Mo and N outermost. In rev-vdW-DF2 it had the lowest surface energy of 12 endings with the film's own formula, of 8 low-index faces that aren't polar, each in its smallest cell. In rev-vdW-DF2's tests of this slab with Cl, CO and an adatom, a finer k-mesh than the energies' moved an energy of adsorption by up to 0.03 eV (1.3%), a wider cell (where the site was the same) by 0.01 eV (0.4%), and more held layers by 0.01 eV (0.6%), where the percentages are of those energies' mean size. In rev-vdW-DF2 3.5% of the bulk crystal's phonon modes are imaginary, down to 125i cm⁻¹, so it may distort, though this slab didn't. By that functional's static energies this ending would take up more N wherever the film is stable, so a lone fragment here binds to a face that would probably be partly covered. Vibrations are taken on a rigid slab, so by the reduced mass the stretch of a bond to one of its N, other than H's, can be a quarter or more too low. The film is taken to be this form of the crystal, though it may grow in another, or be amorphous.", "method": "Plane-wave PAW DFT. rev-vdW-DF2 made the structures and vibrations, from starts that learned potentials proposed, and r²SCAN+rVV10, optB88-vdW and RPBE are single points on those structures. optB88-vdW is close kin to rev-vdW-DF2, so their agreement shows little, and RPBE has no dispersion, so it binds large fragments too weakly. A star marks what is adsorbed. Each fragment is alone in its cell on a clean face, where a film that grows is crowded and rough. Energies are electronic, with no zero-point energy unless they say so. The slab is Mo72N36, with its lowest 72 atoms held, in a cell of 1.08 nm² by 30 Å, with a dipole correction. Its k-mesh is 2×2 shifted for structures and 3×3 shifted for energies, which are extrapolated from a Gaussian smearing of 0.2 eV. Each energy had a search for lower electronic states. rev-vdW-DF2's also tested for a magnet, and the other methods have spin only where it found one. Free molecules and solids were relaxed in rev-vdW-DF2 too, in cells and meshes of their own, and each method has one cutoff for them and the slab. Atoms count as bonded within 1.22 times the sum of their covalent radii plus 0.1 Å, and hollows of different stacking aren't told apart. Wavenumbers are with the slab held still, so by the reduced mass the stretch of a bond to one of its atoms is too low, by up to about half where that atom is much the lighter.", "search": "The learned potential PET-MAD relaxed 112 starts, which were made by docking it at random sites. It then tried 96 changes to the lowest. Another learned potential relaxed 144 more starts. DFT relaxed 5 of the proposed structures.", "known_errors": ["Against 9 binding energies of H, O and small molecules on Ru, Rh and Ir, derived from measurements, the mean absolute error was 0.33 eV (29% of the mean size) in rev-vdW-DF2, 0.49 (43%) in r²SCAN+rVV10, 0.33 (29%) in optB88-vdW and 0.29 (25%) in RPBE. In rev-vdW-DF2, all of them were too strong. RPBE's error is mostly that of NH₃ and two alkanes, which it binds too weakly or not at all. In rev-vdW-DF2, 7 differences between them of over 0.2 eV (0.61 on average) were 25% off, and 100% had the right sign. So rev-vdW-DF2 missed our pass mark (0.2 eV and 25%, with differences under 50% off and 85% right in sign). Trends between faces are barely tested. No measured case had a halogen, a precursor or a large ligand, or was on Mo or a compound.", "In all 26 whole reactions that were checked against tabulated enthalpies (of metal halides, carbonyls and RuO₄), all four methods put the way from the gaseous precursor to the film too far uphill, by a mean 1.6 to 1.9 eV a molecule (47% to 57% of the mean size). Their spread doesn't show this error, and how it's shared among the steps is unknown.", "A random 75 early fragments were searched again, about three times as hard and from another seed. In rev-vdW-DF2 that found a state over 0.1 eV lower (3% of a mean formation energy) in 6 of them, by at most 0.8 eV. The larger ones among them had had about 50 to 65 starts on PET-MAD, where later ones have 112."], "first_starts_that_became_something_else_on_PET-MAD": {"MoH((CH3)3CNH)N*": 1, "Mo((CH3)3CNH)* + NH*": 1}, "formation_energy_eV": {"reaction": "Mo(solid) + 4 CH4(g) + 2 NH3(g) → Mo((CH3)3CNH)(NH)* + 5.5 H2(g)", "rev-vdW-DF2": 1.3, "r²SCAN+rVV10": 1.54, "optB88-vdW": 1.11, "RPBE": 3.71, "range": "2.60 eV, 136% of their mean size (0.43 eV without RPBE)", "signs": "agree"}, "in_rev-vdW-DF2": {"bonded": "Mo to 4 Mo; N to 1 Mo (×2)", "bonds_to_the_slab_Å": {"Mo1–Mo(s)": [2.61, 2.67, 2.78, 2.82], "N15–Mo(s)": [2.21], "N17–Mo(s)": [2.07]}, "own_bonds_Å": {"C2–C6": 1.54, "C6–C7": 1.54, "C6–C11": 1.53, "Mo1–N15": 2.11, "C6–N15": 1.5, "Mo1–N17": 1.88}, "bader_charge_e": -0.57, "bader_charges_e": {"Mo1": 0.77, "C2": -0.01, "C6": 0.34, "C7": 0.02, "C11": 0.0, "N15": -1.15, "N17": -1.18}, "work_function_eV": {"clean": 4.15, "with_it": 3.27}, "d_band_centre_of_the_bonded_atoms_when_clean_eV": -0.3, "largest_move_of_a_slab_atom_Å": 0.16, "wavenumbers_cm-1": "57 64 80 96 133 160 191 213 214 254 266 288 345 372 396 419 449 477 526 551 644 665 722 757 875 897 915 930 990 1014 1147 1162 1198 1304 1313 1345 1369 1396 1421 1433 1441 1449 1477 2728 2901 2929 2951 2970 2992 2995 2996 3011 3272 3419", "poses_and_their_eV_above_it_on_the_structures_mesh": [["Mo to 4 Mo; N to 1 Mo (×2)", 0.0], ["Mo to 4 Mo; N to 1 Mo (×2)", 0.02], ["Mo to 4 Mo; N to 1 Mo (×2)", 0.13], ["Mo to 4 Mo; N to 1 Mo (×2)", 0.17]], "structure_Å": "Mo1 0.00 0.00 1.54; C2 -3.87 -1.84 2.58; H3 -4.36 -1.08 1.91; H4 -3.81 -2.83 2.11; H5 -4.56 -1.90 3.44; C6 -2.49 -1.33 3.02; C7 -2.01 -2.18 4.21; H8 -1.01 -1.86 4.53; H9 -1.96 -3.25 3.93; H10 -2.70 -2.08 5.06; C11 -2.59 0.14 3.44; H12 -3.35 0.26 4.23; H13 -1.63 0.51 3.84; H14 -2.88 0.77 2.58; N15 -1.46 -1.47 1.93; H16 -1.00 -2.39 2.05; N17 1.30 1.33 1.80; H18 1.78 1.90 2.50; Mo(s) -1.57 -1.47 -0.28; Mo(s) 1.49 1.51 -0.25; Mo(s) -1.41 1.44 -0.22; Mo(s) 1.36 -1.39 -0.20"}, "run_times": ["a search for a fragment's poses with the learned potential PET-MAD (126 atoms): 1,979 s on 16 vCPUs (Intel Xeon).", "relaxations with a learned potential, and not DFT (126 atoms): 22 s on one shared H100.", "rev-vdW-DF2 relaxation of a slab, 6 runs (108 to 126 atoms): 56 to 1,427 s each on 16 vCPUs (AMD EPYC, Intel Xeon).", "rev-vdW-DF2 single point on a slab, with a search for lower electronic states, 3 runs (108 to 126 atoms): 44 to 733 s each on 16 vCPUs (AMD EPYC, Intel Xeon).", "r²SCAN+rVV10 single point on a slab, with a search for lower electronic states, 2 runs (108 to 126 atoms): 206 to 246 s each on 16 vCPUs (AMD EPYC).", "optB88-vdW single point on a slab, with a search for lower electronic states, 2 runs (108 to 126 atoms): 95 to 107 s each on 16 vCPUs (AMD EPYC, Intel Xeon).", "RPBE single point on a slab, with a search for lower electronic states, 2 runs (108 to 126 atoms): 61 to 78 s each on 16 vCPUs (AMD EPYC).", "rev-vdW-DF2 force constants of an adsorbate by finite differences in the DFT code, 3 runs (126 atoms): 832 to 2,813 s each on 16 vCPUs (AMD EPYC, Intel Xeon)."]}